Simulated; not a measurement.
{"formula": "CuAgZn3", "space_group": "Pnma", "property": "Bader charges", "method": {"name": "r²SCAN, with Bader's analysis of the density", "program": "our DFT code", "known_error": "In our tests on over 100 crystals, our DFT code's and VASP's mean charges of an element differed by 0.01 e in the median, and by about 0.3 e at most, in perchlorates, where our DFT code's match a calculation with all the electrons."}, "notes": ["Sites are numbered by element in the order of the structure's list, and are given only where an element's atoms differ by 0.05 e or more.", "A Bader charge is not an oxidation state: in a salt it's usually smaller, and in an alloy it also counts how the atoms share the space.", "Our own script averages the atoms' charges, and gives any maximum of the density on a bond between two like atoms of a non-metal or metalloid to those atoms.", "Electrons between the atoms, as in an electride, count as an atom's unless the density has a maximum there."], "values": {"mean_charges_e": {"Cu": -0.17, "Ag": -0.36, "Zn": 0.18}, "charges_of_unlike_sites_e": {"Zn1": 0.18, "Zn2": 0.15, "Zn3": 0.2}, "mean_basin_volumes_Å3": {"Cu": 13.2, "Ag": 17.4, "Zn": 13.2}}, "structure": {"cell": {"a": 5.306, "b": 4.028, "c": 13.131}, "sites": [["Cu", "4c", 0.1607, 0.25, 0.047], ["Ag", "4c", 0.0436, 0.25, 0.651], ["Zn", "4c", 0.0434, 0.25, 0.8614], ["Zn", "4c", 0.2021, 0.25, 0.2442], ["Zn", "4c", 0.173, 0.25, 0.4528]], "relaxed_in": "r²SCAN", "starting_structure": "a calculated one from the Alexandria database"}, "ground_state": {"method": "r²SCAN", "program": "our DFT code", "energy_above_hull_meV_per_atom": 55, "magnetic_order": "none"}, "run_times": {"this_property": ["Our DFT code, r²SCAN single point with Bader charges (20 atoms, 324 k-points): 33 s on 16 vCPUs (Intel Xeon)."]}}